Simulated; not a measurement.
{"formula": "Ho4O4(BO3)Cl", "space_group": "P2_1/c", "property": "effective masses", "method": {"name": "r²SCAN without spin–orbit coupling or phonons, as the bare bands' conductivity masses, averaged over each edge's carriers at 300 K", "program": "Our DFT code and BoltzTraP2 26.3.1"}, "notes": ["A carrier's mass is the harmonic mean over directions.", "The distance to the next band is the least at one k-point, among the states within 0.1 eV of the edge.", "A density-of-states mass gives the effective density of states at 300 K, and can lie under the conductivity mass where a band isn't parabolic.", "Real 4f levels, which are left out, can lie within the gap, and then take the place of a band edge.", "Coordinates of k are in the reciprocal axes of the conventional cell.", "The remaining notes are on the crystal's structure and ground state.", "Ho is calculated as trivalent, with its 4f electrons held in the core, so their moment and levels are left out. Its PAW file is pslibrary's, regenerated with an added f projector that was set by agreement with VASP.", "The gap in r²SCAN is usually too narrow, but the 4f levels that are left out, above all Pr's and Tb's, can really lie inside a wide gap, and make the real one narrower still."], "caution": "Some of these results are doubtful; see the notes after them.", "structure": {"cell": {"a": 8.517, "b": 7.958, "c": 12.129, "beta": 119.74}, "sites": [["Ho", "4e", 0.0701, 0.14, 0.4197], ["Ho", "4e", 0.0742, 0.6172, 0.4079], ["Ho", "4e", 0.2967, 0.124, 0.7785], ["Ho", "4e", 0.319, 0.6141, 0.7795], ["B", "4e", 0.369, 0.1317, 0.0864], ["O", "4e", 0.0395, 0.1222, 0.5971], ["O", "4e", 0.075, 0.6209, 0.5928], ["O", "4e", 0.1802, 0.1176, 0.2827], ["O", "4e", 0.1891, 0.6377, 0.2731], ["O", "4e", 0.273, 0.1096, 0.957], ["O", "4e", 0.384, 0.2086, 0.6329], ["O", "4e", 0.4385, 0.5015, 0.6671], ["Cl", "4e", 0.383, 0.6534, 0.0318]], "relaxed_in": "r²SCAN", "starting_structure": "a calculated one from the Materials Project"}, "values": {"electron_mass_mₑ": 4.9, "electron_masses_by_direction_mₑ": {"along b": 2.2, "at 4° from c": 9.6, "at 4° from the normal to the bc plane": 18}, "electron_density_of_states_mass_mₑ": 7.6, "effective_density_of_conduction_states_at_300_K_per_cm3": 5.3e+20, "conduction_bottom_at": "near k = (0.42, 0, −0.53)", "distance_to_the_next_conduction_band_eV": 0.0, "hole_mass_mₑ": 7.3, "hole_masses_by_direction_mₑ": {"at 11° from the normal to the ab plane": 5.4, "along b": 6.3, "at 11° from a": 14}, "hole_density_of_states_mass_mₑ": 6.1, "effective_density_of_valence_states_at_300_K_per_cm3": 3.7e+20, "valence_top_at": "Γ", "distance_to_the_next_valence_band_eV": 0.0}, "ground_state": {"method": "r²SCAN", "program": "our DFT code", "energy_above_hull_meV_per_atom": 0, "magnetic_order_without_4f_moments": "none"}, "notes_on_the_results": {"notes": ["HSE06 puts the conduction bottom at Γ, so the electrons' masses may differ from these.", "A check of the slopes at some points suggests that the interpolation makes the holes about 8% too heavy."], "on_the_method": {"known_error": "We have no test on bands as narrow as its electrons' and holes', whose masses depend strongly on the functional, and whose real carriers often hop as small polarons."}}, "run_times": {"this_property": ["Our DFT code, r²SCAN single point with band energies, 6 runs (52 atoms, 18 k-points): from 10 s (bands at 1 k-point) to 2.3 min (bands at 320 k-points) on 16 vCPUs (AMD EPYC), summing to 8.2 min.", "BoltzTraP2, band interpolation and Boltzmann transport (52 atoms, 15 bands, 435 irreducible k-points): 5 s on 4 vCPUs (AMD EPYC).", "Together these used 2.2 vCPU-hours."]}}